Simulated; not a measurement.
{"formula": "SrBiO3", "space_group": "R-3", "property": "plasma frequency and Fermi velocity", "method": {"name": "r²SCAN", "program": "The DFT code and BoltzTraP2 26.3.1", "known_error": "In our tests on 28 metals, its plasma frequencies missed the measured ones by 13% in the median and were mostly too high, most of all in the magnets Fe and FeSn, at 1.7 and 2.6 times the measured."}, "notes": ["BoltzTraP2 interpolated the bands from 16240 irreducible k-points. The sums over the Fermi surface are at 300 K, without spin–orbit coupling. The plasma frequency is Drude's, unscreened. All electrons are taken to have one mean free path λ, which isn't calculated. Correlations that make electrons heavier are left out."], "caution": "Some of these results are doubtful; see the notes after them.", "structure": {"cell": {"a": 6.039, "c": 15.796}, "sites": [["Sr", "6c", 0, 0, 0.1332], ["Bi", "6c", 0, 0, 0.35], ["O", "18f", 0.0301, 0.3002, 0.2584]], "relaxed_in": "r²SCAN", "starting_structure": "a calculated one from the Open Quantum Materials Database"}, "values": {"plasma_frequency_eV": 0.51, "rms_fermi_velocity_1e5_m_per_s": 1.94, "resistivity_times_mean_free_path_1e-16_ohm_m2": 371, "lowest_plasma_frequency_eV": 0.07, "highest_plasma_frequency_eV": 0.62, "resistivity_times_mean_free_path_along_best_axis_1e-16_ohm_m2": 249, "resistivity_times_mean_free_path_along_worst_axis_1e-16_ohm_m2": null}, "ground_state": {"method": "r²SCAN", "program": "dft", "energy_above_hull_meV_per_atom": 93, "magnetic_order": "none"}, "notes_on_the_results": {"notes": ["The plasma frequency is 0.62 eV in the ab plane and 0.07 along c, with a root mean square of 0.51. On their own k-mesh, these sums have 0.044 states per eV and atom at the Fermi level.", "The resistivity times λ is 249 × 10⁻¹⁶ Ω m² in the ab plane and 20000 along c, with a harmonic mean of 371. A product of over 999 isn't given as a value, since it is only rough, and the k-mesh's noise can make it far too low.", "A plasma frequency under 0.2 eV may be mostly the k-mesh's noise.", "In this method it has few carriers, whose number rests on a slight overlap of the bands, so these figures are only rough.", "The remaining notes are on the crystal's structure and ground state.", "The crystal lies 93 meV per atom above another structure of this formula, a measured one (COD 1008815) in space group P2_1/c.", "The ground state's bands, in r²SCAN, touch or overlap only slightly, and that functional can close a real gap."]}, "run_times": {"this_property": ["r²SCAN single point with band energies (10 atoms, 5×5×5 k-mesh, bands at 78 k-points): 12 s on 4 vCPUs (AMD EPYC).", "r²SCAN single point with band energies, 19 runs (10 atoms, 5×5×5 k-mesh): from 8 s (bands at 226 k-points) to 32 s (bands at 2,030 k-points) on 16 vCPUs (AMD EPYC), summing to 6.1 min.", "BoltzTraP2, band interpolation and Boltzmann transport, 4 runs (10 atoms, 2 bands): from 3 s (226 irreducible k-points) to 17 s (1,784 irreducible k-points) on 4 vCPUs (AMD EPYC), summing to 28 s.", "BoltzTraP2, band interpolation and Boltzmann transport, 2 runs (10 atoms, 2 bands): 92 s (5,474 irreducible k-points) and 16 min (16,240 irreducible k-points) on 32 vCPUs (AMD EPYC).", "Together these used 11 vCPU-hours."]}}